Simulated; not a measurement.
{"formula": "CdZnSe2", "space_group": "R3m", "property": "barrier to an ion's migration", "of": {"ion": "Zn", "charge": 2, "mechanism": "vacancy", "path": "the easiest"}, "method": {"name": "r²SCAN+rVV10 in a supercell, on paths from nudged elastic bands in the learned potential PET-MAD", "program": "The DFT code, with UPET 0.3.1 and ASE 3.30 for the paths", "known_error": "For doubly charged ions in crystals without moments we have compared only four barriers with measurements, which plain r²SCAN missed by 0.1 to 0.3 eV, three of them too low."}, "notes": ["The barrier is the least energy, above the lowest form of one isolated vacancy, at which the hops that were found join into an endless path. The energy to make the vacancy, its binding to other defects, and zero-point motion are left out.", "The supercell has 64 atoms and repeats every 11.7 Å, with the crystal's lattice held. The vacancy is made by removing Zn²⁺, against a uniform background charge, so no polaron goes with it.", "The potential's own figures, the neighbours at the saddle and the size corrections come from structures that the learned potential PET-MAD relaxed and DFT didn't. The potential was trained on r²SCAN, and has no notion of charge.", "Each energy has its own size correction, for the strain between the defect and its periodic copies, which the potential finds in a cell of 256 atoms. By a sum over point charges, the charge's interaction with its copies makes the barrier too high by about 0.5 eV divided by the static permittivity, which wasn't calculated.", "The search follows a limited number of forms and hops, and can miss a lower path.", "Fixed settings of the search for hops, unless a run says otherwise: BFGS relaxes the defect's forms to 0.015 eV/Å or for 150 steps, whichever comes first. Each hop is first relaxed halfway along, in up to 5 of the roomiest ways past the atoms in between. Only hops that may bear on a barrier, and a few more, get a band, by one of those ways. Another way gets one only if its middle lies below that band's top, so a lower way can be missed. A band starts with 5 to 9 images between its ends, and has springs of 1 eV/Å² and the improved tangent. FIRE moves it to 0.3 eV/Å or for 25 steps, and then, with its top image climbing and looser limits for the others, to 0.04 eV/Å or for 80 steps. A band that passes a resting place is split there. A top image that hasn't settled is then moved on its own, by BFGS. A hop is given up if its ends relax to other places, if over 0.12 eV/Å is left on its top image, or if an atom jumps over 2.2 Å between images. In a larger cell BFGS relaxes each form and saddle to 0.01 eV/Å or for 110 steps, with a saddle kept from moving along its unstable mode, or along its band if none is found. It counts as lost there if its fastest atom's distance to one of its 4 nearest neighbours changes by over 0.3 Å. Any band still running 120 minutes into the search is stopped, and so is any relaxation at 180 minutes.", "Fixed settings of the denser bands in PET-MAD: up to 12 hops that still have no saddle, and may decide the easiest path or the barrier that was asked for, get such bands from two starts, and keep the lower. Those have 7 to 35 images between their ends, whatever number the run has set, and springs of 5 eV/Å². FIRE moves them whole for up to 250 steps, and only then do their top images climb, by BFGS. They are given up 220 minutes into the search, and in this potential the search's other two limits on time are 180 minutes longer than usual.", "Fixed settings of DFT's correction of a hop: it takes up to 10 quasi-Newton steps, which start from the potential's force constants and move no atom over 0.2 Å. They end once the next is predicted to change the energy by under 0.02 eV, or 0.06 after the last that is allowed, and that change is added. A saddle whose first forces reach 0.15 eV/Å (rms) is also tested by a step off it, if any step is left.", "The remaining notes are on the crystal's structure and ground state.", "The gap in r²SCAN+rVV10 is typically 20 to 30% too narrow, by our tests."], "caution": "Some of these results are doubtful; see the notes after them.", "structure": {"cell": {"a": 4.135, "c": 20.51}, "sites": [["Cd", "3a", 0, 0, 0], ["Zn", "3a", 0, 0, 0.4974], ["Se", "3a", 0, 0, 0.1282], ["Se", "3a", 0, 0, 0.6161]], "relaxed_in": "r²SCAN+rVV10", "starting_structure": "a calculated one from the Materials Project"}, "values": {"barrier_eV": 1.02, "path_crosses_the_crystal": "in the ab plane", "hops_calculated_in_DFT": [{"between": "two Zn sites", "length_Å": 4.14, "direction": "along a", "saddle_above_the_lowest_form_eV": 1.02}], "neighbours_of_the_moving_ion": {"at_the_limiting_saddle": "3 Se at 2.31 to 2.58 Å, 1 more Se at 3.16 Å and 1 Cd at 3.25 Å", "nearest_other_atom_there": "Se at 3.56 Å", "nearest_Se_there_had_they_not_moved": "1.93 to 2.89 Å", "nearest_Se_when_it_is_on_its_lattice_site": "4 at 2.43 to 2.50 Å"}, "size_correction_in_the_barrier_eV": -0.07, "by_the_learned_potential_alone": {"barrier_eV": 1.1, "energies_along_the_limiting_hop_without_size_correction_eV": [0.0, 0.24, 0.85, 1.16, 1.12, 1.05, 0.67, 0.23, 0.0], "limiting_hop_bows_by_Å": 0.8}}, "ground_state": {"method": "r²SCAN+rVV10", "program": "dft", "energy_above_hull_meV_per_atom": 27, "magnetic_order": "none"}, "notes_on_the_results": {"notes": ["For the vacancy and the saddle, DFT's energy is that of a structure which the potential relaxed and DFT didn't, since DFT's forces on it were already small.", "On the potential's vacancy and saddle, r²SCAN+rVV10 found forces of 0.05 eV/Å (rms), for which the change from relaxing, under 0.02 eV, was only estimated.", "No barrier is given for all three directions, since Zn's sites don't join up in all three directions by hops of up to 6.3 Å, the longest that the search follows.", "In the supercell the potential has 1.16 eV for the saddle that limits its own easiest path, and on the same structures, with no atom moved, a second potential, PET-OMat, has 1.13 eV.", "The remaining notes are on the crystal's structure and ground state.", "Another structure of this formula, one built by analogy in space group I-42d, lies 23 meV per atom below the crystal."]}, "run_times": {"this_property": ["The learned potential PET-MAD, relaxations and nudged elastic bands for a vacancy's hops, then single points of the smaller cell in PET-OMat (63 atoms, at least 1 path, minima and saddles relaxed again with 255 atoms): 1.9 min on 16 vCPUs (AMD EPYC).", "The learned potential PET-MAD, finite-difference Hessian to precondition DFT's steps, 2 runs (63 atoms): 50 to 60 s each on 4 vCPUs (AMD EPYC).", "r²SCAN+rVV10 single point, 2 runs (63 atoms, 1 k-point, charged cell): 52 s each on 4 vCPUs (AMD EPYC).", "Together these used 44 vCPU-minutes."]}}